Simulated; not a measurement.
{"defect": "a dangling bond on Si, backed by three N", "passivant": "H", "place": "6.8 Å into the amorphous Si₃N₄ from interface 1, Si₃N₄ under SiO₂", "stack": "SiO₂ on Si₃N₄", "series": ["one dangling bond's passivants (at H91, a dangling bond on Si, backed by three N) in a stack of SiO₂ on Si₃N₄, by the passivant", "H on the dangling bonds in a stack of SiO₂ on Si₃N₄"], "model": "The clean cell has 264 atoms and is 11.3 × 11.3 Å in the plane. It repeats 14 Å of amorphous Si₃N₄ and 12 Å of amorphous SiO₂, with no vacuum. The two glasses are one small, fully bonded network, of about 2.8 g/cm³ in the nitride and 2.3 in the oxide. 7% of the nitride's atoms are H, which its band edges and permittivity leave out. The cell is one of 48 networks that were annealed by switching bonds under a model of springs, with 11 H atoms on chosen sorts of site. The learned potential PET-MAD relaxed the lowest, and r²SCAN chose among eight for a low energy, a clean gap and a usual density. The cell was aged until 47 anneals and pushes with PET-MAD proposed nothing that r²SCAN put 0.01 eV lower. r²SCAN then relaxed its atoms and its period. A real interface has many local structures, and this is only one.", "method": "Plane-wave PAW DFT in our DFT code, with waves that fade out about a cutoff of 510 eV and end at 561, the one k-point (¼, ¼, ¼) and 0.01 eV of Gaussian smearing. The meta-GGA r²SCAN and the screened hybrid HSE06 each relaxed all the atoms, at a fixed lattice. The learned potential PET-MAD, which knows no charge, relaxed 12 starts of the bare defect and 13 with the passivant, and proposed their forms. Rough neutral single points, and then the relaxed states' orbitals, suggested which charges could be stable with the Fermi level between about -0.3 and 4.7 eV on HSE06's scale below. No charge past ±4 was tried, nor past ±2 in a cell that differs from the clean one only by an O atom or an added H. r²SCAN relaxed the likeliest forms, and any that were built by rule, with the charge +1, 0 or −1 when bare and 0 with the passivant. In each charge that the passivated one held, it also relaxed any new form among the lowest two that another learned potential found from those forms and 32 or more distortions. HSE06 relaxed the lowest of them, and further starts. Each charge's lowest state was then solved again with a free spin and a search for lower electronic states. A charge counts only if it stays at the defect, and its periodic images are removed by this study's own solution of Komsa and Pasquarello's model for layered dielectrics. The single points are only of the charges that HSE06 holds. So small a cell can't show a shallow level. A layer's band edges are calculated apart, in the same functional on a k-mesh, and lined up by the potential at its inner atoms. They are the bulk material's, and lack a thin layer's confinement, though a monolayer's are those of the lone sheet. A crystal's have r²SCAN's shift from spin–orbit coupling, which nothing else has, and a glass's lie in the tails of its bands. No energy has vibrations or temperature.", "known_errors": "Against 10 measured activation energies of H₂'s reaction with dangling bonds and of the H's loss, with zero-point terms, HSE06 was 0.35 eV off on average (16% of their size). That missed our marks, but beat predicting no change between like cases. The others' mean misses were: HISS 0.36 eV (17%), r²SCAN 0.39 eV (18%). At the Si and Ge of a channel, its barriers counted from H₂ in the gas were on average 0.33 eV too low (21%), and its energies to free an H atom 0.48 eV too high (18%). Some of the measured barriers count from H₂ dissolved in the oxide, which could move that first error by 0.1 eV (6%) either way. Those are all in Si, SiGe, SiC or SiO₂, and no other material's, passivant's or step's energy was checked. r²SCAN's anharmonic X–H stretches were on average 2.6% from 12 measured ones, some of them on free surfaces. That failed our check, as it did no better between like cases than predicting no change. Against 10 measured levels of dangling bonds at Si and SiC under SiO₂, HSE06 was 0.58 eV off on average (28% of the gap). That failed our check, as it did no better between like cases than predicting no change. On Si its +1/0 levels were on average 0.31 eV too low (28%), and its 0/−1 levels 0.13 eV too high (12%). On SiC those of a C adatom over a second-layer C, which may not be the measured centre, were 2.01 eV too high (62%). Against 46 measured levels of main-group defects in bulk crystals, placed in the middle of such stacks' channels, HSE06 gave a value for 43, and was 0.13 eV off on average (7% of the gap). That missed our marks, but beat predicting no change between like cases. Against 24 measured levels of transition metals placed likewise, HSE06 was 0.18 eV off on average (13% of the gap). That passed our check. Against 9 measured levels in insulators, which are less surely assigned, HSE06 gave a value for 7, and was 0.54 eV off on average (8% of the insulator's calculated gap), mostly too low. That missed our marks, but beat predicting no change between like cases. Against 36 measured valence offsets at insulators, HSE06 was 0.73 eV off on average (36% of their size), mostly too low. That missed our marks, but beat predicting no change between like cases. HSE06's isotropic hyperfine couplings were a median of 22% from 9 measured ones. That missed our marks, but beat predicting no change between like cases. This stack's HSE06 barrier for holes from amorphous Si₃N₄ into amorphous SiO₂, as a mean over its interfaces, is 0.28 eV (11%) under one laboratory's measurement. At the nitride's K centre (a dangling bond on Si with three N behind it), HSE06 had the neutral's spin on that Si, as measured, at 6 of 6 sites, and the measured negative U at 2 of 6 sites (with no value at 1). The mean of its two levels was 1.22 eV too low (27% of the gap). This is no independent check. A 4×4 k-mesh moved r²SCAN's formation energies of seven defects by up to 0.03 eV (about 1%) in a stack on Si that is 12 Å wide, and a Si vacancy's by 0.18 eV (about 5%) in one of 11 Å. The search for forms had one round unless the method says two, and it can miss a lower one, above all in a glass. After one round, a harder search put some charge over 0.1 eV lower in r²SCAN in 18 of 70 random defects, by 0.55 eV on average (19% of those formation energies) and up to 1.3. After two, a third round did so in 8 of 50 others, by 0.47 eV on average (23% of those formation energies) and up to 1.0. A state with fewer than two unpaired electrons had our DFT code's light search for lower electronic states, and its standard one lowered none of 180 such states. In 139 defects, VASP's r²SCAN levels on the same structures differed by 0.02 eV on average (0.8% of the first layer's HSE06 gap). In 73 cases drawn at random, a wider search from another seed found a passivated form over 0.1 eV lower in r²SCAN for 21, by up to 3.44 eV (74% of its binding energy). In 69 cases, VASP's r²SCAN binding energy on the same structures differed by 0.03 eV on average (0.5%).", "notes": ["The passivated site is the clean stack's own, which was built round this H.", "In each charge the search preferred forms in which the passivant stays as a cap on that atom. One with other bonds can be lower.", "Bare: In r²SCAN charge 0 lies 0.72 eV lower, by its relaxation alone, once the defect has moved to a site nearby, which isn't counted here.", "Bare: A level within about 1 eV of an edge of amorphous Si₃N₄ may be that of a carrier which the glass traps by itself, beside the defect.", "With the passivant: No other charge was run, as no form had an orbital at the defect that could take one in that range. This cell can't show a shallow level."], "conventions": "Edges, levels and orbitals count from each functional's own valence edge of amorphous Si₃N₄, where that layer comes nearest to the bare defect. A built-in field makes that edge vary with depth, which moves any energy that changes the charge. A binding energy is what it takes to remove the passivant, and a reaction energy is negative where passivation gives energy off. An energy at an edge or at mid-gap has the Fermi level there in amorphous Si₃N₄, and each defect in its lowest held charge. Atoms keep their numbers in the clean stack, added ones follow those, and z runs across the layers. Each near atom is at its periodic image nearest the defect, so a bond may cross the cell's edge. An IAO charge is an atom's charge in our DFT code's intrinsic atomic orbitals.", "band_edges_eV": {"HSE06": {"amorphous Si₃N₄": {"valence": 0.0, "conduction": 4.44}, "amorphous SiO₂": {"valence": -2.41, "conduction": 5.06}}, "HISS": {"amorphous Si₃N₄": {"valence": 0.0, "conduction": 5.27}, "amorphous SiO₂": {"valence": -2.63, "conduction": 5.91}}, "TASK": {"amorphous Si₃N₄": {"valence": 0.0, "conduction": 4.51}, "amorphous SiO₂": {"valence": -2.34, "conduction": 6.15}}, "r²SCAN": {"amorphous Si₃N₄": {"valence": 0.0, "conduction": 3.55}, "amorphous SiO₂": {"valence": -2.18, "conduction": 4.18}}}, "binding_energy_eV": {"against a free H atom": {"with both in charge 0": {"HSE06": 3.78, "HISS": 3.89, "r²SCAN": 3.79}, "at the valence edge": {"HSE06": 0.12, "HISS": -0.29, "r²SCAN": 0.88}, "at mid-gap": {"HSE06": 2.34, "HISS": 2.35, "r²SCAN": 2.65}, "at the conduction edge": {"HSE06": 2.6, "HISS": 2.55, "r²SCAN": 2.93}}}, "reaction_energy_at_mid-gap_eV": {"exchanging atoms with H₂ molecules": {"HSE06": -0.08, "HISS": -0.09, "r²SCAN": -0.32}}, "effect on the gap of amorphous Si₃N₄": {"bare, it has a deep level in the gap; with the passivant, it is neutral across the gap": ["HSE06", "HISS", "r²SCAN"]}, "lowest_held_charges_as_the_Fermi_level_rises_through_that_gap": {"bare": {"HSE06": ["+1", "−1"], "HISS": ["+1", "−1"], "TASK": ["+1", "−1"], "r²SCAN": ["+1", "−1"]}, "passivated": {"HSE06": ["0"], "HISS": ["0"], "r²SCAN": ["0"]}}, "charge_transition_levels_eV": {"bare": {"+1/0, which are never the lowest together in HSE06": {"HSE06": 3.66, "HISS": 4.18, "TASK": 3.28, "r²SCAN": 2.92}, "+1/−1": {"HSE06": 3.46, "HISS": 4.06, "TASK": 3.2, "r²SCAN": 2.8}, "0/−1, which are never the lowest together in HSE06": {"HSE06": 3.26, "HISS": 3.93, "TASK": 3.13, "r²SCAN": 2.69}}, "passivated": "No deep level was found."}, "agreement_of_the_functionals": {"spread_of_the_binding_energy_at_mid-gap": "0.31 eV, or 13% of HSE06's binding energy", "all_give_the_reaction_with_the_elements_one_sign": true, "all_give_one_effect_on_the_gap": true}, "bare_at_mid-gap_in_HSE06": [{"charge": "+1", "net_spin_moment_mu_B": 0, "atoms": [{"atom": "Si90", "bonds_angstrom": {"N16": 1.683, "N52": 1.692, "N7": 1.714, "N39": 1.821}, "bond_angles_degrees": [91.0, 99.0, 112.9, 113.4, 118.3, 118.5], "iao_charge": 1.48, "iao_charge_in_the_clean_stack": 1.25}], "new_bonds_angstrom": {"N39–Si90": 1.82}, "largest_move_of_a_host_atom_angstrom": {"within 5 Å": 1.02, "beyond": 0.1}, "included_correction_for_periodic_images_eV": 0.12}], "passivated_in_HSE06": [{"charge": "0", "net_spin_moment_mu_B": 0, "atoms": [{"atom": "Si90", "bonds_angstrom": {"H91": 1.46, "N16": 1.724, "N52": 1.729, "N7": 1.751}, "bond_angles_degrees": [105.7, 107.3, 107.5, 108.8, 110.5, 117.0], "iao_charge": 1.25, "iao_charge_in_the_clean_stack": 1.25}, {"atom": "H91", "bonds_angstrom": {"Si90": 1.46}, "iao_charge": -0.15, "iao_charge_in_the_clean_stack": -0.15}], "distances_across_the_defect_angstrom": {"Si90–H91": 1.46}, "largest_move_of_a_host_atom_angstrom": {"within 5 Å": 0.0, "beyond": 0.0}, "included_correction_for_periodic_images_eV": 0.0, "near_atoms_angstrom": {"Si90": [-0.64, 0.23, 0.27], "H91": [0.64, -0.23, -0.27], "N16": [-1.85, -0.76, -0.46], "N52": [-0.74, 1.93, -0.01], "N7": [-0.7, -0.06, 2.0], "N31": [1.88, 1.27, 1.22], "N65": [0.15, -2.63, -0.14], "Si174": [0.75, 0.77, 2.54], "Si134": [-1.56, -2.38, 0.1], "Si186": [-1.39, 2.26, -1.59], "Si185": [3.06, 0.0, 1.05], "Si96": [-0.24, 2.95, 1.39], "Si163": [1.41, -2.76, 1.15], "Si136": [-3.02, -0.18, -1.6], "N70": [2.78, -1.74, 1.04], "Si173": [-2.32, 0.07, 2.73], "N39": [-3.28, 0.61, 1.44], "N13": [-2.95, 1.54, -1.79], "N60": [4.01, -0.22, -0.42]}}], "hydrogen's_vibrations_in_r²SCAN": {"charge": "0", "stretches_with_only_that_bond's_atoms_moving_per_cm": [{"bond": "Si90–H91", "length_angstrom": 1.459, "with_H": {"harmonic": 2328, "anharmonic_fundamental": 2257}, "with_D": {"harmonic": 1675, "anharmonic_fundamental": 1638}}], "harmonic_modes_of_its_H_with_all_other_atoms_held_per_cm": [809, 1001, 2293], "their_zero_point_energy_eV": {"H": 0.254, "D": 0.18}}, "run_times": ["r²SCAN relaxation in our DFT code, 7 runs (263 to 264 atoms): 28 to 200 s each on 16 vCPUs (AMD EPYC).", "search of the defect's forms with the learned potential PET-MAD, 2 runs (263 to 264 atoms): 255 to 288 s each on 16 vCPUs (Intel Xeon).", "r²SCAN single point with a search for lower states in our DFT code, 4 runs (263 to 264 atoms): 88 to 193 s each on 16 vCPUs (AMD EPYC).", "r²SCAN rough single points on the proposed forms in our DFT code, 2 runs (263 to 264 atoms): 44 to 73 s each on 16 vCPUs (AMD EPYC).", "HSE06 relaxation in our DFT code, 5 runs (263 to 264 atoms): 22 to 23 s each on one H200.", "HSE06 single point with a search for lower states in our DFT code, 5 runs (263 to 264 atoms): 27 to 32 s each on one H200.", "HISS single point with a search for lower states in our DFT code, 5 runs (263 to 264 atoms): 44 to 62 s each on one H200.", "TASK single point with a search for lower states in our DFT code, 2 runs (263 atoms): 16 s each on one H200.", "TASK single point with a search for lower states in our DFT code, 2 runs (263 to 264 atoms): 92 to 134 s each on 16 vCPUs (AMD EPYC).", "relaxations with a learned potential, and not DFT (264 atoms): 7 s on one shared H100.", "r²SCAN single point with a search for lower states in our DFT code (264 atoms): 12 s on one H200.", "r²SCAN displacements of hydrogen in our DFT code (264 atoms): 260 s on 16 vCPUs (AMD EPYC)."]}